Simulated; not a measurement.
{"formula": "BiCu3S3", "space_group": "P2_12_12_1", "property": "point defect", "of": {"defect": "Pb on Bi's site"}, "method": {"name": "HSE06 supercell at one k-point, with the atoms held where r²SCAN left them after a search in PBEsol, and corrected for its size", "program": "VASP 6.6.1, with our DFT code for the band gap and the permittivities, and pydefect 0.10.1 for the correction"}, "notes": ["Charges from +1 to −1 were calculated, in a supercell of 56 atoms whose images lie 10.2 Å apart. There, at one mean-value k-point, away from Γ, VASP relaxed ten defect structures with PBEsol, and then, with r²SCAN, the best at each charge that the defect held. A relaxation stops, often at its first step in the second functional, once it is predicted to gain under 4 meV more in the first or 8 meV in the second, and that gain is counted. One that runs out of steps may have up to 50 meV left. The size correction (after Kumagai and Oba) uses a static permittivity of 12.9 to 15.9 by axis.", "Only the nearest neighbours are listed, so longer bonds may be left out.", "The remaining notes are on the crystal's structure and ground state.", "r²SCAN puts Cu's and Ag's filled d levels too high, so such a compound's gap is typically 0.6 to 1.1 eV too narrow, and can close.", "With spin–orbit coupling a gap in r²SCAN is usually too narrow, so it needn't be nearer the real one than the gap without."], "caution": "Some of these results are doubtful; see the notes after them.", "values": {"host_band_gap_eV": 1.71, "stable_charges": [0, -1], "transition_levels": [{"charges": "0/-1", "above_valence_band_eV": null, "below_conduction_band_eV": null}]}, "structure": {"cell": {"a": 6.659, "b": 7.73, "c": 10.46}, "sites": [["Bi", "4a", 0.1232, 0.1961, 0.263], ["Cu", "4a", 0.0256, 0.5599, 0.5417], ["Cu", "4a", 0.0645, 0.1734, 0.5962], ["Cu", "4a", 0.1282, 0.3637, 0.9145], ["S", "4a", 0.0932, 0.8088, 0.4271], ["S", "4a", 0.1019, 0.8271, 0.0585], ["S", "4a", 0.118, 0.5514, 0.7491]], "relaxed_in": "r²SCAN", "starting_structure": "a measured one from the Crystallography Open Database"}, "ground_state": {"method": "r²SCAN", "program": "our DFT code", "energy_above_hull_meV_per_atom": 12, "magnetic_order": "none"}, "notes_on_the_results": {"notes": ["VASP then ran HSE06 on two of the defect's structures and on the perfect cell, with the atoms held. Those are the states that were stable in r²SCAN or might become so, and the hybrid hasn't tested any other charge. The valence-band top is the perfect cell's highest level, moved by r²SCAN's step from its k-point to the true top, and the gap of 1.7 eV is HSE06's by our DFT code. These values leave out spin–orbit coupling, which narrows the ground state's gap by 0.38 eV.", "A carrier is widely spread in the hybrid. In so small a cell its exchange with itself and the size correction then make its level too deep, so that isn't settled. In our tests such acceptors came out 0.15 to 0.35 eV deeper than measured.", "As the Fermi level rises through the gap, the defect's charge goes from 0 to −1. (0/−1) isn't settled, and came out 0.21 eV above the valence-band top and 1.50 eV below the conduction-band bottom. No positive state was found to be stable in the gap.", "Counting from the valence-band top, the study from r²SCAN's energies, in the same gap, has (0/−1) shallow, about 0.072 eV from the valence-band top by a hydrogen-like model.", "At a charge of −1, it has 3 S at 2.74 Å, where Bi had 3 S at 2.60 Å. At a charge of 0, with one unpaired electron and 42% of the atoms' spin on four Cu and one S, it has 3 S at 2.75 Å, where Bi had 3 S at 2.60 Å.", "At a charge of 0 a carrier has a wide orbital, which in so small a cell gains up to 0.12 eV too much by exchange with itself, so it may be bound that much less.", "At a charge of −1 at least one starting structure didn't settle, or rearranged the whole cell, and is left out. Spin–orbit coupling is left out, and could move a level in the 6p shell of Pb by half an eV or more, though hardly one in its 6s shell.", "The remaining notes are on the crystal's structure and ground state.", "The ground state's band edges weren't searched for again with spin–orbit coupling, so its gap with that may be too wide."], "on_the_method": {"known_error": "Only two deep acceptors' levels were checked, which were 0.06 and 0.13 eV deeper than measured."}}, "run_times": {"this_property": ["Our DFT code, r²SCAN single point (28 atoms, 24 k-points): 42 s on 4 vCPUs (AMD EPYC).", "Our DFT code, HSE06 single point with band energies (28 atoms, 36 k-points, bands at 4 k-points): 11 min on 32 vCPUs (Intel Xeon).", "Our DFT code, r²SCAN single point with band energies (28 atoms, 54 k-points, bands at 4 k-points): 18 s on 16 vCPUs (Intel Xeon).", "Our DFT code, r²SCAN DFPT Γ-point phonons, permittivity and Born charges with their ground state (28 atoms, 54 k-points, further k-points of its own for the field's response): 6.0 min on 16 vCPUs (AMD EPYC).", "pydefect, finite-size charge corrections, 10 runs: 2 to 4 s each on 4 vCPUs (AMD EPYC), summing to 23 s.", "Its runs, timed or not, include those on the perfect crystal, and the semilocal search for the defect's structures."]}}